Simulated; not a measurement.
{"formula": "Rb3NaOs2O8", "space_group": "P-3m1", "property": "relaxed structure and formation energy", "method": {"name": "r²SCAN", "program": "dft", "known_error": "On oxides and halides in our tests, it missed measured formation enthalpies by 0.07 eV per atom and volumes by 1% on average. Its competing phases and elements may have used any of our builds. Put on one zero, their energies agreed within 0.13 meV per atom in nine of ten, but about one magnetic run in fifty ended in another state."}, "notes": ["A learned potential took the relaxation's first steps, and DFT finished it. No distortion of lower symmetry was looked for, except any that an order of spins or orbitals brings, so the crystal may be unstable against one.", "The values with spin–orbit coupling rest on a further run, with no atom moved and the spins started along c. All the others leave it out.", "The hull is built from a list of measured and predicted phases of these elements, in the same method. Most of those were relaxed by a learned potential and then loosely by DFT, which in a few left the potential's cell as it was.", "In our tests the cohesive energies of 22 transition metals missed by 0.4 eV per atom on average, and a compound carries its elements' errors in proportion.", "A label such as Rb1 counts that element's sites, in the structure's order.", "The formation energy is relative to bcc Rb, bcc Na, hcp Os and O₂ molecules.", "Our list of phases has no other structure of this formula, so none was compared.", "Its gap is called direct or indirect in the zone of the magnetic cell, which is twice as large as the crystal's primitive cell and folds its bands.", "With spin–orbit coupling a gap in r²SCAN is usually too narrow, so it needn't be nearer the real one than the gap without.", "The magnetic orders were compared without spin–orbit coupling, which is strong on Os, and can change which is lowest.", "r²SCAN can choose the wrong magnetic order, or give one to a crystal that really has none."], "caution": "Some of these results are doubtful; see the notes after them.", "values": {"formation_energy_eV_per_atom": -1.502, "energy_above_hull_meV_per_atom": 53, "cohesive_energy_eV_per_atom": 4.52, "band_gap_eV": 1.25, "gap_is_direct": false, "least_direct_gap_eV": 1.32, "density_g_per_cm3": 5.16, "volume_Å3_per_atom": 18.13, "magnetic_order": "antiferromagnetic", "kind_of_order_is_decided_in_this_method": true, "net_moment_μB_per_formula_unit": 0.0, "formation_energy_with_spin_orbit_eV_per_atom": -1.503, "band_gap_with_spin_orbit_eV": 1.12, "dimensions_of_bonding": 3, "is_polar": false, "nearest_neighbours_Å": {"Os–O": 1.77, "Na–O": 2.41, "Rb–O": 2.72}, "neighbours": {"Rb1": "12 O (6 at 3.06 and 6 at 3.51 Å)", "Rb2": "10 O (1 at 2.72, 6 at 3.06 and 3 at 3.19 Å)", "Na": "6 O at 2.41 Å [NaO₆ octahedron, angles 84 to 96°]", "Os": "4 O (1 at 1.77 and 3 at 1.80 Å) [OsO₄ tetrahedron, angles 105 to 114°]", "O1": "1 Os at 1.77 Å and 4 Rb (1 at 2.72 and 3 at 3.51 Å)", "O2": "1 Os at 1.80 Å, 1 Na at 2.41 Å and 4 Rb (3 at 3.06 and 1 at 3.19 Å)"}, "shortest_distances_of_other_pairs_Å": {"Rb–Os": 3.47, "Rb–Na": 3.7}, "lowest_mixture_of_other_formulas": [{"formula": "Rb2OsO4", "space_group": "Cmc2_1", "share_of_atoms": 0.6, "formation_energy_eV_per_atom": -1.563, "structure_is_from": "our own calculations"}, {"formula": "Rb3NaOs2O9", "space_group": "P6_3/mmc", "share_of_atoms": 0.214, "formation_energy_eV_per_atom": -1.547, "structure_is_by_analogy": true}, {"formula": "Na3OsO4", "space_group": "P2/c", "share_of_atoms": 0.114, "formation_energy_eV_per_atom": -1.6, "structure_is_by_analogy": true}, {"formula": "NaOsO3", "space_group": "P2_1/m", "share_of_atoms": 0.071, "formation_energy_eV_per_atom": -1.445, "structure_is_from": "our own calculations"}], "energy_above_that_mixture_meV_per_atom": 53}, "structure": {"cell": {"a": 6.072, "c": 7.948}, "sites": [["Rb", "1a", 0, 0, 0], ["Rb", "2d", "1/3", "2/3", 0.3501], ["Na", "1b", 0, 0, 0.5], ["Os", "2d", "1/3", "2/3", 0.7863], ["O", "2d", "1/3", "2/3", 0.0085], ["O", "6i", 0.1768, 0.8232, 0.6938]], "relaxed_in": "r²SCAN", "before_relaxation": {"source": "a calculated one, made by putting other elements into a structure from the Materials Project or the Crystallography Open Database and relaxing it with the learned potential PET-OMat", "space_group": "P-3m1", "cell": {"a": 6.231, "c": 8.103}, "sites": [["Rb", "1a", 0, 0, 0], ["Rb", "2d", "1/3", "2/3", 0.3434], ["Na", "1b", 0, 0, 0.5], ["Os", "2d", "1/3", "2/3", 0.7826], ["O", "2d", "1/3", "2/3", 0.0029], ["O", "6i", 0.1783, 0.8217, 0.6918]]}}, "notes_on_the_results": {"notes": ["Through its 6 O, Na shares corners with 6 Os. Through its 4 O, Os shares corners with 3 Na. That count leaves out Rb.", "Without a U, the gap in r²SCAN of a compound with moments on an open d shell can be several times too narrow."]}, "run_times": {"relaxation_and_ground_state": ["The learned potential PET-MAD, first guess at the structure, which DFT may not use (14 atoms): 12 s on 4 vCPUs (AMD EPYC).", "r²SCAN single point, 8 runs: from 6 s (14 atoms, 36 k-points, light settings) to 21 s (14 atoms, 144 k-points, spin-polarised) on 4 vCPUs (Intel Xeon), summing to 1.7 min.", "r²SCAN single point, 5 runs (28 atoms, spin-polarised): from 8 s (18 k-points, light settings) to 33 s (72 k-points) on 16 vCPUs (Intel Xeon), summing to 80 s.", "r²SCAN relaxation (14 atoms, 36 k-points, spin-polarised, 6 steps): 8 s on 16 vCPUs (Intel Xeon).", "r²SCAN single point with band energies, 4 runs (28 atoms, spin-polarised): from 13 s (12 k-points, bands at 11 k-points) to 55 s (72 k-points, bands at 52 k-points) on 16 vCPUs, summing to 2.0 min.", "r²SCAN+SOC single point with band energies, 2 runs (28 atoms, 12 k-points): 42 s (bands at 11 k-points) and 64 s (with a search for the band edges over many further k-points) on 16 vCPUs (Intel Xeon).", "Together these used 92 vCPU-minutes."]}}